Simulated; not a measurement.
{"formula": "CaIrPtSi2", "space_group": "I-4m2", "property": "Bader charges", "method": {"name": "r²SCAN, with Bader's analysis of the density", "program": "our DFT code", "known_error": "In our tests on over 100 crystals, our DFT code's and VASP's mean charges of an element differed by 0.01 e in the median, and by about 0.3 e at most, in perchlorates, where our DFT code's match a calculation with all the electrons."}, "notes": ["A Bader charge is not an oxidation state: in a salt it's usually smaller, and in an alloy it also counts how the atoms share the space.", "Our own script averages the atoms' charges, and gives any maximum of the density on a bond between two like atoms of a non-metal or metalloid to those atoms.", "Electrons between the atoms, as in an electride, count as an atom's unless the density has a maximum there.", "The values leave out spin–orbit coupling."], "caution": "The crystal's structure or ground state is in some doubt; see the notes after the results.", "values": {"mean_charges_e": {"Ca": 1.4, "Ir": -1.38, "Pt": -1.36, "Si": 0.67}, "mean_basin_volumes_Å3": {"Ca": 12.5, "Ir": 22.3, "Pt": 22.0, "Si": 13.5}}, "structure": {"cell": {"a": 4.052, "c": 10.214}, "sites": [["Ca", "2a", 0, 0, 0], ["Ir", "2c", 0, 0.5, 0.25], ["Pt", "2d", 0, 0.5, 0.75], ["Si", "4e", 0, 0, 0.3802]], "relaxed_in": "r²SCAN", "starting_structure": "a calculated one from the Alexandria database"}, "ground_state": {"method": "r²SCAN", "program": "our DFT code", "energy_above_hull_meV_per_atom": 56, "magnetic_order": "none"}, "notes_on_the_results": {"notes": ["The remaining notes are on the crystal's structure and ground state.", "The crystal lies 56 meV per atom above another structure of this formula, one built by analogy with a form of YIrPtSi₂, in space group P4/nmm."]}, "run_times": {"this_property": ["Our DFT code, r²SCAN single point with Bader charges (5 atoms, 1,125 k-points): 38 s on 4 vCPUs (Intel Xeon)."]}}